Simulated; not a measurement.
{"material": "amorphous Sb₁₂Ge₇Se₈₁", "nominal_atomic_percent": {"Ge": 7.0, "Sb": 12.0, "Se": 81.0}, "how_its_cells_were_made": "A learned potential (a NEP) cooled 6 melts of about 100 atoms (starting temperature 1200 K) at 0.7 K/ps, under 0.3 GPa, and another, PET-MAD, annealed them. VASP, in r²SCAN+rVV10 without spin, then relaxed each glass's atoms and volume at 0 K. The melts were cooled under a load, which was chosen to bring six trial glasses near their measured densities. So fast a quench leaves more disorder than a real glass has, and the composition may really crystallise or unmix.", "cell": "Number 5 of 6. One cell's values scatter about the glass's.", "atoms_in_the_cell": {"Ge": 7, "Sb": 12, "Se": 81}, "structure": {"method": "A learned potential's quench, last relaxed in r²SCAN+rVV10 by our DFT code.", "cubic_cell_side_angstrom": 14.513, "positions_angstrom": {"Ge": [[3.27, 6.44, 13.61], [5.96, 10.06, 3.0], [10.15, 13.35, 3.13], [13.11, 12.53, 3.53], [0.31, 5.76, 4.02], [7.62, 3.69, 4.65], [3.14, 1.4, 8.56]], "Sb": [[0.12, 5.58, 0.44], [10.43, 4.79, 1.37], [13.56, 8.65, 4.91], [6.85, 13.54, 3.13], [7.91, 7.63, 4.65], [12.38, 2.54, 5.52], [0.93, 4.73, 11.23], [2.79, 11.66, 1.44], [5.35, 13.43, 9.18], [1.33, 4.55, 7.29], [10.38, 1.78, 8.51], [14.4, 14.42, 6.99]], "Se": [[11.1, 11.52, 4.32], [2.82, 14.43, 3.11], [12.15, 10.85, 0.49], [4.83, 3.25, 13.83], [0.47, 1.96, 5.43], [12.72, 1.63, 11.79], [6.3, 1.97, 5.68], [1.32, 7.05, 12.37], [9.38, 8.6, 8.89], [0.89, 1.17, 9.23], [9.55, 6.5, 9.58], [9.12, 3.17, 10.39], [3.33, 10.53, 8.82], [4.09, 8.79, 3.64], [4.33, 2.74, 4.62], [13.96, 4.11, 2.56], [4.3, 4.82, 12.17], [2.38, 5.27, 5.03], [13.08, 5.53, 10.35], [0.23, 3.47, 13.42], [12.18, 7.08, 11.87], [5.38, 11.47, 1.15], [10.27, 6.52, 4.19], [12.51, 11.22, 7.81], [2.15, 6.61, 8.73], [3.66, 13.52, 13.25], [14.12, 12.49, 8.83], [13.95, 10.46, 11.76], [2.28, 12.56, 11.53], [11.19, 1.98, 13.53], [7.64, 5.41, 7.91], [8.82, 12.61, 7.4], [2.29, 9.53, 14.46], [7.17, 3.4, 9.14], [7.86, 5.1, 1.34], [0.41, 12.6, 5.01], [2.23, 0.86, 13.41], [3.84, 14.15, 7.12], [12.17, 14.41, 2.41], [9.48, 10.78, 12.72], [8.81, 0.24, 4.46], [6.23, 5.63, 4.6], [4.37, 8.51, 13.96], [0.82, 0.81, 2.25], [11.89, 0.07, 6.37], [7.25, 0.55, 13.98], [2.97, 10.37, 11.13], [11.13, 8.23, 2.77], [10.36, 11.55, 8.87], [6.7, 13.32, 12.37], [7.74, 14.42, 8.45], [6.92, 8.23, 11.44], [5.31, 8.11, 7.15], [4.32, 1.67, 2.54], [3.67, 3.6, 7.92], [8.67, 12.59, 11.37], [0.47, 14.39, 0.13], [0.37, 8.14, 8.52], [4.7, 1.13, 10.34], [7.53, 8.48, 2.23], [7.61, 9.55, 13.29], [12.3, 3.47, 7.97], [0.57, 7.83, 2.95], [8.08, 6.26, 11.59], [11.26, 7.13, 0.63], [8.66, 12.61, 1.48], [14.02, 10.95, 1.94], [5.69, 6.49, 8.82], [5.61, 10.12, 8.3], [9.54, 4.04, 5.92], [0.94, 9.4, 6.64], [6.77, 11.47, 4.74], [10.61, 4.27, 13.3], [7.86, 2.97, 2.35], [13.31, 6.19, 5.81], [12.75, 12.02, 13.07], [12.28, 9.16, 10.74], [2.66, 5.41, 1.13], [11.56, 0.26, 10.28], [2.75, 10.7, 3.94], [7.05, 2.69, 13.16]]}}, "density": {"method": "The volume that VASP's r²SCAN+rVV10 gave after the learned potential's quench.", "known_error": "It was about 4% under the measured density in 32 chalcogenide glasses and films.", "g_per_cm3": 4.55}, "thermal_conductivity": {"method": "Calculated by the harmonic theory of Allen and Feldman, in r²SCAN+rVV10 without spin, by our plane-wave PAW DFT code. That relaxed the cell's atoms again at its volume, to 0.003 eV/Å, and found its force constants by perturbation theory, at 300 eV and Γ. They were interpolated to 4×4×4 wavevectors. The long-ranged forces of the Born charges are left out in this cell, where the filled and empty levels at that k-point, which may be a defect's, lie within 0.5 eV, and the levels there are smeared by 0.05 eV. A mode's diffusivity sums its couplings to the others by the heat flux, and we gave that sum's delta function a Gaussian's standard deviation of 0.35 meV, which is four spacings of the lower half of the modes. The modes have Bose–Einstein statistics, and the structure is frozen at every temperature. Anharmonicity, the long free paths of sound waves, any electrons' heat and a film's interfaces are left out.", "known_error": "It usually reads low, and it failed its check on changes. For about 35 chalcogenide glasses and films at room temperature, it gave a median of about 0.75 of the measured value, and 0.6 to 1.15 for eight in ten. Most bulk selenides read about 0.7, as did Ge₂Sb₂Te₅, the best-measured film, while one laboratory's films and two Te-rich glasses mostly read high. It followed the changes among bulk Ge–Ga–Se glasses, but among like tellurides it did worse than assuming none. Other temperatures are unchecked, and many such glasses soften or crystallise below 600 K.", "at_300_k_w_per_m_k": 0.138, "along_x_y_and_z_at_300_k_w_per_m_k": [0.144, 0.151, 0.12], "by_temperature_w_per_m_k": {"100 K": 0.129, "150 K": 0.134, "200 K": 0.136, "250 K": 0.138, "300 K": 0.138, "400 K": 0.139, "500 K": 0.139, "600 K": 0.139}}, "run_times": ["r²SCAN+rVV10 relaxation, perturbation theory and Allen–Feldman sums in our DFT code (100 atoms): 1,027 s on 16 vCPUs (AMD EPYC)."]}